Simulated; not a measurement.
{"formula": "PtF4", "space_group": "Fdd2", "property": "point defect", "of": {"defect": "interstitial Pt"}, "method": {"name": "r²SCAN supercell at one k-point, searched from several starting structures in PBEsol, corrected for its size, and set against HSE06's band edges", "program": "VASP 6.6.1, with our DFT code for the band edges and the permittivity, and pydefect 0.10.1 for the correction", "known_error": "This sort of defect wasn't checked systematically, but donors' levels deeper than 0.1 eV were 0.4 eV from measured ones on average, and anion vacancies' 0.6 eV; formation energies were 0.5 eV off for Schottky and Frenkel pairs, nearly all in halides, and a like calculation of neutral oxygen vacancies was 0.8 eV off."}, "notes": ["Charges from +4 to −2 were calculated, in a supercell of 60 atoms whose images lie 9.6 Å apart. There, at one mean-value k-point, away from Γ, VASP relaxed 29 defect structures with PBEsol, and then, with r²SCAN, the best at each charge that the defect held. A relaxation stops, often at its first step in the second functional, once it is predicted to gain under 4 meV more in the first or 8 meV in the second, and that gain is counted. One that runs out of steps may have up to 50 meV left. The size correction (after Kumagai and Oba) uses a static permittivity of 3.4 to 5.0 by axis.", "The band edges are HSE06's, by our DFT code, 3.4 eV apart. Aligned by the mean electrostatic potential, HSE06's valence-band top lies 1.12 eV below r²SCAN's, and its conduction-band bottom 0.56 eV above r²SCAN's, whose gap is 1.75 eV with the supercell's settings. These values leave out spin–orbit coupling, which narrows the ground state's gap by 0.13 eV. Unless it is said below, a deep level stays put while those edges move, so its depth changes by that edge's shift.", "Each charge's spin was chosen at a k-point that splits degenerate levels, and in PBEsol unless another came close there, so a higher one may be the true one. Only its likeliest places were calculated, so a lower one may have been missed. Only the nearest neighbours are listed, so longer bonds may be left out.", "The remaining notes are on the crystal's structure and ground state.", "In our tests on compounds of Rh, Ir, Pd, Pt or Au with oxygen or a halogen, the gap in r²SCAN was typically 30 to 50% narrower than HSE06's, which may itself be too wide.", "With spin–orbit coupling a gap in r²SCAN is usually too narrow, so it needn't be nearer the real one than the gap without."], "caution": "Some of these results are doubtful; see the notes after them.", "structure": {"cell": {"a": 9.289, "b": 9.564, "c": 5.739}, "sites": [["Pt", "8a", 0, 0, 0], ["F", "16b", 0.1181, 0.0858, 0.7768], ["F", "16b", 0.1199, 0.0878, 0.2601]], "relaxed_in": "r²SCAN", "starting_structure": "a measured one from the Crystallography Open Database"}, "values": {"stable_charges": null, "transition_levels": null, "formation_energy_with_fermi_level_at_valence_band_top_eV": null, "formation_energy_with_fermi_level_in_mid_gap_eV": null}, "ground_state": {"method": "r²SCAN", "program": "our DFT code", "energy_above_hull_meV_per_atom": 0, "magnetic_order": "none"}, "notes_on_the_results": {"notes": ["The defect's levels aren't settled, since at a charge of 0 the whole cell rearranged. Started from the same rearrangement, the perfect supercell gains nothing that matters in PBEsol, so the rearrangement is the defect's own, and reaches too far for this cell.", "The study goes on without counting those runs of the defect, so none of the numbers below is settled. As the Fermi level rises through the gap, the defect's charge goes from +2 to +1, then −2. (+2/+1) lies 0.73 eV above the valence-band top and 2.71 eV below the conduction-band bottom. (+1/−2) lies 2.71 eV above the valence-band top and 0.72 eV below the conduction-band bottom. It takes more than one electron at once (negative U), and there the charge 0 lies 0.08 eV higher and −1 lies 0.19 eV higher.", "At a charge of +2, with two unpaired electrons and 73% of the atoms' spin on one Pt, it has 6 F at 2.09 to 2.22 Å. At a charge of +1, with one unpaired electron and 75% of the atoms' spin on one Pt, it has 3 F at 1.95 to 2.23 Å, and one F atom has moved 1.1 Å away from it. At a charge of −2, with four unpaired electrons and 65% of the atoms' spin on five Pt, it has 5 F at 1.91 to 2.29 Å, and one F atom has moved 0.8 Å off its site.", "Formation energy, not settled: 2.19 eV with the Fermi level in mid-gap (−0.25 eV at the valence-band top and 1.74 eV at the conduction-band bottom), under the conditions of growth that favour the defect most, with a chemical potential, counted from the element at 0 K, of 0.00 eV for Pt, in equilibrium with elemental Pt. Under the conditions that favour it least, it costs 2.84 eV more. Where the energy is below zero, the defect would form until it had moved the Fermi level.", "At a charge of +2 the defect can capture an electron from the conduction-band bottom, which frees 2.71 eV. Its luminescence isn't settled, since its levels aren't, so these numbers are only for information. The atoms then move, by 22.9 amu^½ Å in mass-weighted distance, and give 0.86 eV to phonons, so the emission peaks at 1.84 eV. Of that relaxation, 0.15 eV is the correction for the cell's size, mostly for the ions' polarisation beyond it. The motion and its forces are only those within the cell. By the forces that set off that motion, the phonons' mean energy is 23 meV, and so the Huang–Rhys factor is 37. That makes the band 0.33 eV wide at half its height in the cold, and 0.51 eV at 300 K. The two states' parabolas cross 0.98 eV up, which is the classical barrier to capture without light. Any error in HSE06's gap passes into these energies.", "At a charge of 0 at least one starting structure didn't settle, or rearranged the whole cell, and is left out. Where Pt has a partly filled d or f shell, its levels are less sure, since r²SCAN misplaces such a shell.", "These further numbers aren't settled. Another state at a charge of 0 isn't counted, since the whole cell rearranged. If it is counted, then by r²SCAN's own states, at +4, +3, +2, +1, 0, −1 and −2, (+1/0) lies 1.29 eV below the conduction-band bottom, and (0/−2) lies 0.44 eV below the conduction-band bottom."]}, "run_times": {"this_property": ["Our DFT code, r²SCAN single point (10 atoms, 72 k-points): 7 s on 4 vCPUs (AMD EPYC).", "Our DFT code, HSE06 single point with band energies (10 atoms, 105 k-points, bands at 3 k-points): 53 s on 16 vCPUs (AMD EPYC).", "Our DFT code, r²SCAN single point with band energies (10 atoms, 189 k-points, bands at 4 k-points): 26 s on 4 vCPUs (Intel Xeon).", "Our DFT code, r²SCAN DFPT Γ-point phonons, permittivity and Born charges with their ground state (10 atoms, 5×5×5 k-mesh, further k-points of its own for the field's response): 24 s on 16 vCPUs (AMD EPYC).", "pydefect, finite-size charge corrections, 33 runs: 2 to 4 s each on 4 vCPUs (AMD EPYC), summing to 89 s.", "Its runs, timed or not, include those on the perfect crystal, and any on an element, but not those behind its hull of competing phases."]}}